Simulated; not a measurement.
{"formula": "Ag2HgRuF8", "space_group": "P2/m", "property": "band gap", "method": {"name": "HSE06, without phonons or spin–orbit coupling", "program": "dft", "known_error": "In our one test on a magnet of a 4d or 5d metal HSE06's gap was about 2 eV wider than the measured one, and in 44 magnetic insulators of 3d metals it missed by 0.7 eV on average."}, "notes": ["Whether the gap is direct is judged in the zone of the magnetic cell, which is twice as large as the crystal's primitive cell and folds its bands.", "Spin–orbit coupling, which is left out, may change this gap.", "The remaining notes are on the crystal's structure and ground state.", "The magnetic orders were compared without spin–orbit coupling, which is strong on Ru, and can change which is lowest.", "r²SCAN can choose the wrong magnetic order, or give one to a crystal that really has none."], "values": {"band_gap_eV": 2.41, "gap_type": "direct", "least_direct_gap_eV": 2.41, "band_gap_with_spin_orbit_eV": null}, "structure": {"cell": {"a": 4.793, "b": 7.353, "c": 5.285, "beta": 92.59}, "sites": [["Ag", "2i", 0, 0.2575, 0], ["Hg", "1g", 0.5, 0, 0.5], ["Ru", "1h", 0.5, 0.5, 0.5], ["F", "2m", 0.163, 0, 0.2459], ["F", "2n", 0.1716, 0.5, 0.2883], ["F", "4o", 0.362, 0.3035, 0.7101]], "relaxed_in": "r²SCAN", "starting_structure": "a calculated one from the Alexandria database"}, "ground_state": {"method": "r²SCAN", "program": "dft", "energy_above_hull_meV_per_atom": 14, "band_gap_eV": 0.74, "band_gap_with_spin_orbit_eV": 0.72, "magnetic_order": "antiferromagnetic"}, "notes_on_the_results": {"notes": ["HSE06 with spin–orbit coupling isn't set up here for magnets. The change that the coupling makes in r²SCAN would leave a gap of 2.39 eV, but what it does to this partly filled shell there needn't hold in HSE06."]}, "run_times": {"this_property": ["HSE06 single point with band energies (24 atoms, 24 k-points, bands at 7 k-points, spin-polarised): 1.9 min on 16 vCPUs (Intel Xeon)."]}}